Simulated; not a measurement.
{"material": "amorphous SiO₂/largely crystalline HfO₂ with an oxide layer of 50% Dy and 50% Pa", "family": "dipole layers between amorphous silica and largely crystalline hafnia", "design": {"dopant": "Dy", "codopant": "Pa", "share": 50}, "added_cations_1e14_per_cm2": {"Dy": 3.63, "Pa": 3.63}, "method": "Learned potentials made this structure. NEP89 quenched the two films, and PET-MAD relaxed them, and then, with every mass set to 25 u, melted the middle of the stack at 5000 K, held it at 3200 K for 4.5 ps, cooled it to 1400 K in 9 ps and then to 100 K, and relaxed it. r²SCAN in our DFT code at 500 eV (PAW, Γ point, dipole correction) then relaxed it for up to 12 steps, towards 0.12 eV/Å. Atoms tagged 0 stayed where the potentials put them, and those tagged 2 moved as one body. The undoped stacks' and crystalline oxides' values were calculated beforehand in our DFT code, with the same PAW files. A threshold shift is the vacuum step of a blank, which is the same stack with a layer of HfO₂, less this stack's. The learned potential is poor for open 4f shells, so it melted Y in place of Dy, and only the DFT relaxation tells the two apart. There Dy is trivalent, with its 4f electrons held in the core, so their levels are left out of the gap.", "check_against_measurements": "This method missed its check: for six elements, differences between mean shifts were 0.32 V off, where 0.25 was allowed and predicting no change gives 0.44. That supports a large change's direction, and not its size. The other quantities are unchecked. Measured with Dy alone, in other stacks: about −0.25 V from a 1 nm cap, of which an unknown share reached the interface (Van Elshocht et al., Journal of Vacuum Science and Technology B 27, 209, 2009). No measured shift was compared for Pa.", "limits": "There is no silicon channel, gate metal or fixed charge, and the layer was put at the interface by hand. The potentials have no explicit long-range electrostatics. PET-MAD's energies favour large dipoles more than r²SCAN's do, so it probably exaggerates differences between layers. The slab's free faces can set its gap. The melt's height is fixed by an assumed volume for each oxide, which the added thickness mostly repeats.", "note": "This is one small glass. Its step scatters from glass to glass by 0.6 to 1.2 V, depending on the layer, so only the mean of many is a prediction. A state's shares are as our DFT code divides it among the atoms, and another division would give other shares.", "caution": "Some of these results are doubtful; see the notes after them.", "zero_of_the_shifts": "The blank only adds HfO₂ to HfO₂, which should shift nothing, yet its vacuum step lies 0.26 ± 0.05 V from that of the stack with no layer, for an unknown cause. So the zero of these shifts is unsure by about that much, and those from the blank were mostly more negative than the measured ones. This layer's mean shift is negative from the blank and positive from the stack with no layer, so the calculation doesn't show which way it moves a threshold.", "threshold_shift_of_all_cells_V": {"mean": -0.192, "standard_error": 0.068, "cells": 128, "mean_from_the_stack_with_no_layer": 0.073}, "r2SCAN": {"vacuum_step_hafnia_less_silica_eV": -1.406, "slab_gap_eV": 3.195, "highest_filled_state_shares": {"O": 0.83, "Si": 0.0, "Hf": 0.02, "Pa": 0.14, "Dy": 0.01}, "lowest_empty_state_shares": {"O": 0.11, "Si": 0.0, "Hf": 0.01, "Pa": 0.88, "Dy": 0.0}, "threshold_shift_V": 0.399, "largest_force_left_eV_per_angstrom": 0.137, "dopants": {"Dy": {"effective_coordination_number": 6.1, "oxygen_bond_angstrom": 2.297, "share_of_its_oxygens_on_Si": 0.29, "share_of_its_oxygens_on_Hf": 0.62}, "Pa": {"effective_coordination_number": 5.01, "oxygen_bond_angstrom": 2.163, "share_of_its_oxygens_on_Si": 0.38, "share_of_its_oxygens_on_Hf": 0.52}}, "Si_O_Si_bridges": 42, "oxygens_on_one_Si": 12, "O_O_bonds": 0}, "structure_from_the_learned_potentials": {"cell_angstrom": [10.5, 10.5, 29.0], "elements": "O Si O Si O O O O O O Si O Si O O O O Si O Si O O O Si O O Si O O O O Si Si Si O O Si O Si O O O O O O O Si Si Si O Si O Si Si O Si O O O O Si O Si Si O O O O O O Si O O Hf O O Hf Hf Hf Hf O Hf O O Hf O Hf Hf Hf Hf O Hf O O O Hf O O Hf Hf O O O O O O O O O O O Hf Hf O O O O O Hf O Hf Hf O Hf Hf O O O Hf O O O O O O O Hf O O O O O O O O O Pa Pa Dy Dy O O O O O O Dy O O O O Pa O O Dy Pa O O", "tags": "011100111010010010100100011001100000111000110001110100000111101111111011211212222112122221111221122112222122121211212221211211122221121111121211111111111111111111111111", "positions_angstrom": [[3.092, 1.121, 7.383], [10.066, 6.086, 12.038], [5.5, 5.937, 9.232], [6.307, 9.405, 10.712], [2.183, 6.984, 5.592], [3.866, 6.94, 7.632], [1.618, 2.126, 9.47], [10.371, 4.364, 9.106], [2.926, 0.874, 11.402], [9.058, 6.115, 8.301], [3.127, 9.936, 10.607], [5.565, 9.463, 7.225], [1.804, 0.98, 8.348], [9.137, 2.501, 10.382], [3.583, 2.873, 5.569], [0.832, 9.074, 6.23], [8.688, 2.379, 13.007], [8.568, 6.41, 6.791], [2.254, 10.142, 9.222], [7.041, 9.083, 7.786], [3.903, 4.361, 7.866], [9.935, 4.484, 11.972], [1.005, 6.893, 7.904], [4.42, 4.039, 6.352], [9.868, 6.897, 5.901], [6.671, 8.428, 12.051], [5.981, 0.555, 15.282], [9.535, 0.22, 5.222], [8.294, 2.97, 7.852], [0.55, 1.974, 11.961], [7.147, 0.221, 11.076], [8.001, 0.454, 5.755], [0.483, 0.132, 5.957], [3.167, 1.306, 5.778], [6.786, 10.088, 5.017], [8.024, 4.979, 6.168], [3.547, 4.677, 11.301], [4.978, 4.014, 10.831], [5.987, 5.627, 15.357], [7.524, 7.674, 7.033], [7.779, 2.079, 5.576], [0.487, 0.898, 7.404], [6.989, 8.79, 9.366], [6.487, 5.848, 11.655], [7.997, 10.326, 7.284], [5.934, 3.531, 6.558], [3.774, 6.914, 5.988], [8.878, 3.607, 9.231], [1.911, 2.084, 11.078], [4.739, 9.66, 10.428], [7.532, 3.424, 6.5], [0.682, 6.534, 13.136], [3.947, 5.738, 8.739], [5.308, 9.598, 5.628], [4.627, 8.132, 5.276], [0.841, 7.464, 6.38], [4.285, 0.281, 5.21], [3.571, 5.542, 12.639], [7.891, 8.542, 20.382], [9.069, 4.891, 17.074], [9.702, 2.892, 11.868], [4.343, 5.45, 5.524], [0.01, 6.022, 8.98], [6.196, 4.997, 10.345], [7.588, 4.416, 9.833], [5.647, 9.511, 15.674], [2.506, 3.493, 11.54], [2.997, 5.605, 10.03], [10.014, 4.093, 14.776], [1.712, 0.873, 5.146], [7.07, 6.931, 12.64], [6.459, 6.592, 14.111], [3.806, 3.207, 21.976], [9.041, 6.947, 19.931], [5.318, 10.41, 18.078], [9.006, 8.454, 23.931], [3.745, 2.827, 16.285], [10.303, 3.202, 23.559], [2.392, 8.455, 22.458], [5.055, 3.203, 23.56], [6.527, 10.203, 22.168], [9.248, 10.214, 19.841], [1.272, 5.511, 16.466], [9.055, 6.702, 21.973], [1.392, 8.362, 18.759], [9.006, 1.456, 23.93], [10.303, 6.702, 23.558], [10.304, 10.202, 23.56], [7.64, 1.453, 22.455], [1.224, 1.715, 18.444], [2.436, 3.518, 14.939], [4.111, 3.189, 19.736], [2.552, 1.317, 16.911], [9.055, 10.202, 21.973], [3.757, 8.456, 23.934], [6.628, 1.386, 18.493], [0.67, 8.166, 16.83], [3.757, 4.96, 23.935], [2.391, 4.956, 22.459], [4.106, 6.705, 19.923], [6.513, 0.642, 13.772], [0.947, 4.953, 23.981], [3.757, 1.456, 23.933], [9.007, 4.955, 23.932], [1.278, 6.705, 22.17], [8.088, 6.993, 18.185], [9.057, 3.203, 21.972], [6.2, 8.452, 23.979], [2.724, 8.448, 20.4], [6.528, 3.202, 22.17], [0.333, 3.584, 18.911], [5.054, 10.202, 23.56], [10.223, 10.098, 16.257], [8.696, 6.79, 12.623], [6.199, 1.453, 23.982], [5.264, 2.981, 17.896], [1.278, 3.203, 22.172], [1.278, 10.205, 22.171], [7.641, 4.953, 22.455], [8.059, 10.294, 18.207], [2.39, 1.454, 22.459], [1.632, 5.095, 18.44], [9.086, 0.538, 14.874], [7.64, 8.454, 22.456], [4.122, 10.112, 19.709], [2.645, 4.916, 20.308], [5.215, 8.272, 19.48], [3.806, 10.204, 21.975], [5.054, 6.702, 23.559], [6.527, 6.703, 22.168], [3.806, 6.706, 21.975], [7.843, 1.409, 20.313], [0.176, 6.461, 18.786], [0.949, 8.453, 23.983], [1.297, 10.002, 15.054], [0.371, 10.219, 18.302], [9.14, 3.068, 19.884], [5.205, 1.491, 20.04], [8.207, 4.982, 20.195], [0.949, 1.452, 23.983], [5.216, 5.022, 19.639], [6.199, 4.952, 23.981], [2.914, 9.57, 18.171], [9.953, 9.545, 12.49], [2.661, 1.464, 20.009], [7.975, 2.95, 18.253], [8.825, 2.86, 15.571], [8.324, 0.094, 12.886], [1.367, 8.684, 13.209], [3.301, 9.899, 16.065], [10.356, 1.424, 20.038], [6.028, 6.531, 16.713], [4.513, 4.896, 15.393], [2.829, 6.768, 18.382], [2.804, 3.459, 18.096], [4.496, 1.256, 15.277], [6.635, 8.616, 17.521], [2.543, 8.784, 11.519], [8.829, 8.476, 15.947], [7.013, 4.372, 15.602], [10.283, 1.719, 16.827], [9.74, 6.615, 16.423], [2.765, 7.562, 14.707], [6.931, 1.426, 16.287], [6.916, 4.913, 18.077], [2.469, 5.545, 14.523], [10.489, 6.589, 10.515], [10.406, 8.528, 20.139]]}, "structure_after_r2SCAN": {"cell_angstrom": [10.5, 10.5, 29.0], "elements": "O Si O Si O O O O O O Si O Si O O O O Si O Si O O O Si O O Si O O O O Si Si Si O O Si O Si O O O O O O O Si Si Si O Si O Si Si O Si O O O O Si O Si Si O O O O O O Si O O Hf O O Hf Hf Hf Hf O Hf O O Hf O Hf Hf Hf Hf O Hf O O O Hf O O Hf Hf O O O O O O O O O O O Hf Hf O O O O O Hf O Hf Hf O Hf Hf O O O Hf O O O O O O O Hf O O O O O O O O O Pa Pa Dy Dy O O O O O O Dy O O O O Pa O O Dy Pa O O", "tags": "011100111010010010100100011001100000111000110001110100000111101111111011211212222112122221111221122112222122121211212221211211122221121111121211111111111111111111111111", "positions_angstrom": [[3.092, 1.121, 7.383], [10.172, 6.367, 11.976], [5.508, 5.954, 9.176], [6.352, 9.597, 10.664], [2.183, 6.984, 5.592], [3.866, 6.94, 7.632], [1.607, 2.065, 9.534], [10.417, 4.411, 9.086], [2.613, 0.606, 11.544], [9.058, 6.115, 8.301], [3.132, 9.841, 10.538], [5.565, 9.463, 7.225], [1.804, 0.98, 8.348], [9.202, 2.662, 10.448], [3.583, 2.873, 5.569], [0.832, 9.074, 6.23], [8.742, 2.862, 13.016], [8.568, 6.41, 6.791], [2.28, 10.121, 9.167], [7.041, 9.083, 7.786], [3.903, 4.361, 7.866], [10.245, 4.752, 11.904], [1.005, 6.893, 7.904], [4.42, 4.039, 6.352], [9.868, 6.897, 5.901], [6.754, 8.682, 12.005], [6.069, 0.897, 15.025], [9.535, 0.22, 5.222], [8.294, 2.97, 7.852], [0.555, 2.171, 12.046], [7.237, 0.415, 10.893], [8.001, 0.454, 5.755], [0.483, 0.132, 5.957], [3.167, 1.306, 5.778], [6.786, 10.088, 5.017], [8.024, 4.979, 6.168], [3.65, 4.603, 11.273], [5.146, 4.076, 10.872], [6.055, 5.975, 15.255], [7.524, 7.674, 7.033], [7.779, 2.079, 5.576], [0.487, 0.898, 7.404], [6.969, 8.833, 9.364], [6.527, 6.111, 11.537], [7.997, 10.326, 7.284], [5.934, 3.531, 6.558], [3.774, 6.914, 5.988], [8.907, 3.676, 9.205], [1.903, 2.018, 11.138], [4.772, 9.888, 10.434], [7.532, 3.424, 6.5], [0.755, 6.918, 13.056], [3.947, 5.738, 8.739], [5.308, 9.598, 5.628], [4.627, 8.132, 5.276], [0.841, 7.464, 6.38], [4.285, 0.281, 5.21], [3.6, 5.552, 12.55], [8.063, 8.942, 20.111], [9.189, 5.211, 16.988], [9.811, 3.222, 11.872], [4.343, 5.45, 5.524], [0.021, 6.069, 8.962], [6.269, 5.122, 10.323], [7.658, 4.52, 9.827], [5.701, 9.876, 15.464], [2.794, 3.28, 11.531], [3.013, 5.492, 10.02], [9.92, 4.76, 14.663], [1.712, 0.873, 5.146], [7.141, 7.177, 12.521], [6.515, 6.887, 13.987], [3.984, 3.597, 21.717], [9.204, 7.339, 19.682], [5.554, 10.728, 17.885], [9.185, 8.844, 23.672], [3.888, 3.198, 16.051], [10.481, 3.593, 23.3], [2.57, 8.845, 22.199], [5.233, 3.593, 23.302], [6.705, 10.593, 21.91], [9.43, 10.599, 19.577], [1.363, 5.947, 16.259], [9.234, 7.092, 21.714], [1.551, 8.739, 18.489], [9.184, 1.846, 23.672], [10.481, 7.092, 23.3], [10.483, 10.592, 23.301], [7.818, 1.843, 22.196], [1.385, 2.105, 18.2], [2.507, 3.921, 14.817], [4.253, 3.541, 19.5], [2.728, 1.683, 16.696], [9.233, 10.592, 21.714], [3.936, 8.846, 23.675], [6.771, 1.753, 18.24], [0.672, 8.539, 16.625], [3.935, 5.35, 23.676], [2.569, 5.346, 22.2], [4.257, 7.075, 19.668], [6.64, 0.886, 13.526], [1.126, 5.343, 23.722], [3.935, 1.846, 23.674], [9.185, 5.345, 23.673], [1.456, 7.095, 21.911], [8.26, 7.357, 17.926], [9.235, 3.593, 21.714], [6.378, 8.842, 23.72], [2.88, 8.832, 20.141], [6.707, 3.593, 21.911], [0.496, 3.966, 18.685], [5.233, 10.592, 23.301], [10.235, 10.451, 16.067], [8.75, 6.95, 12.512], [6.377, 1.843, 23.723], [5.414, 3.346, 17.683], [1.456, 3.593, 21.913], [1.456, 10.595, 21.912], [7.82, 5.343, 22.196], [8.316, 10.674, 17.88], [2.568, 1.844, 22.2], [1.785, 5.476, 18.21], [9.158, 0.92, 14.647], [7.818, 8.844, 22.197], [4.303, 10.44, 19.453], [2.787, 5.315, 20.061], [5.385, 8.63, 19.279], [3.984, 10.594, 21.716], [5.232, 7.092, 23.3], [6.705, 7.093, 21.909], [3.985, 7.096, 21.716], [8.002, 1.784, 20.043], [0.329, 6.825, 18.568], [1.127, 8.844, 23.724], [1.333, 10.378, 14.865], [0.574, 10.62, 18.063], [9.298, 3.447, 19.618], [5.356, 1.856, 19.797], [8.353, 5.355, 19.946], [1.127, 1.842, 23.724], [5.355, 5.386, 19.438], [6.377, 5.342, 23.722], [3.108, 9.91, 17.894], [9.949, 9.722, 12.37], [2.801, 1.88, 19.774], [8.13, 3.291, 17.972], [8.93, 3.298, 15.466], [8.487, 0.535, 12.645], [1.454, 9.069, 13.013], [3.371, 10.262, 15.78], [10.511, 1.815, 19.789], [6.103, 6.893, 16.59], [4.581, 5.268, 15.272], [2.982, 7.147, 18.126], [2.954, 3.85, 17.845], [4.603, 1.635, 14.981], [6.829, 8.99, 17.231], [2.659, 8.566, 11.33], [8.839, 8.811, 15.725], [7.087, 4.74, 15.525], [10.399, 2.124, 16.599], [9.801, 6.927, 16.212], [2.869, 7.974, 14.506], [7.011, 1.778, 16.033], [7.038, 5.277, 17.923], [2.562, 5.94, 14.372], [10.519, 6.78, 10.424], [10.574, 8.915, 19.877]]}, "notes_on_the_results": {"known_limit": "Where our DFT code holds a lanthanide's 4f shell in the core, it uses pslibrary's PAW files with an added f projector. That projector was set by agreement with VASP, so a repeat in VASP isn't wholly independent. "}, "run_times": ["melt and quench of 2 cells with the learned potential PET-MAD, 64 runs (168 atoms): 2,068 to 5,717 s each on 4 vCPUs (AMD EPYC, Intel Xeon).", "r²SCAN relaxation in our DFT code, 128 runs (168 atoms): 324 to 1,745 s each on 16 vCPUs (AMD EPYC, Intel Xeon).", "HSE06 single point in our DFT code, 4 runs (168 atoms): 558 to 1,203 s each on 16 vCPUs (AMD EPYC, Intel Xeon)."]}